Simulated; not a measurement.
{"formula": "La4Ni2InB6", "space_group": "R-3m", "property": "Bader charges", "method": {"name": "r²SCAN, with Bader's analysis of the density", "program": "our DFT code", "known_error": "In our tests on over 100 crystals, our DFT code's and VASP's mean charges of an element differed by 0.01 e in the median, and by about 0.3 e at most, in perchlorates, where our DFT code's match a calculation with all the electrons."}, "notes": ["A Bader charge is not an oxidation state: in a salt it's usually smaller, and in an alloy it also counts how the atoms share the space.", "Our own script averages the atoms' charges, and gives any maximum of the density on a bond between two like atoms of a non-metal or metalloid to those atoms.", "Electrons between the atoms, as in an electride, count as an atom's unless the density has a maximum there."], "values": {"mean_charges_e": {"La": 1.16, "Ni": -0.24, "In": -1.39, "B": -0.46}, "mean_basin_volumes_Å3": {"La": 22.4, "Ni": 13.9, "In": 37.7, "B": 8.6}}, "structure": {"cell": {"a": 5.408, "c": 24.449}, "sites": [["La", "6c", 0, 0, 0.2549], ["La", "6c", 0, 0, 0.4107], ["Ni", "6c", 0, 0, 0.1218], ["In", "3a", 0, 0, 0], ["B", "18g", 0.3302, 0, 0.5]], "relaxed_in": "r²SCAN", "starting_structure": "a calculated one, made by putting other elements into a structure from the Materials Project or the Crystallography Open Database and relaxing it with the learned potential PET-OMat"}, "ground_state": {"method": "r²SCAN", "program": "our DFT code", "energy_above_hull_meV_per_atom": 21, "magnetic_order": "none"}, "run_times": {"this_property": ["Our DFT code, r²SCAN single point with Bader charges (13 atoms, 500 k-points): 37 s on 4 vCPUs (AMD EPYC)."]}}